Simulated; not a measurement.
{"formula": "Ti6InGa", "space_group": "P-6m2", "property": "a calculation that gave no result", "of": {"calculation": "magnetocrystalline anisotropy", "settings": {"functional": "r2SCAN", "self-consistent": false}}, "method": {"name": "magnetocrystalline anisotropy, for the crystal as relaxed in r²SCAN", "program": "dft"}, "structure": {"cell": {"a": 5.799, "c": 4.728}, "sites": [["Ti", "3j", 0.4967, 0.5033, 0], ["Ti", "3k", 0.8326, 0.1674, 0.5], ["In", "1a", 0, 0, 0], ["Ga", "1d", "1/3", "2/3", 0.5]], "relaxed_in": "r²SCAN", "starting_structure": "a calculated one from the Open Quantum Materials Database"}, "ground_state": {"method": "r²SCAN", "program": "dft", "energy_above_hull_meV_per_atom": 24, "magnetic_order": "ferrimagnetic"}, "notes_on_the_results": {"notes": ["The anisotropy is not settled, since the spins' response to spin–orbit coupling could not be solved.", "The remaining notes are on the crystal's structure and ground state.", "Its opposed Ti moments are equal, as in an antiferromagnet, and it counts as ferrimagnetic only because no symmetry relates their sites. Only some starts reach its moments, and DFT often gives such a metal moments that the real one lacks, so this one's may not be real."]}, "run_times": {"this_calculation": ["r²SCAN single point with force-theorem magnetic anisotropy, stopped by an error (8 atoms, 392 k-points, spin-polarised): 66 s on 16 vCPUs (Intel Xeon)."]}}